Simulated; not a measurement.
{"formula": "Mg2SnSiP4", "space_group": "I-4", "property": "self-trapping of a carrier as a small polaron", "of": {"carrier": "electron"}, "method": {"name": "r²SCAN supercell at one k-point, searched from several distortions in PBEsol, with the carrier's self-interaction avoided by taking its energy from an orbital of the distorted, neutral cell and its forces from a run with a twentieth of it", "program": "VASP 6.6.1, with our DFT code for the permittivities", "known_error": "In 34 cases in oxides and halides, of which only three were free holes, it agreed with measurement on whether a carrier traps itself."}, "notes": ["A starting distortion around a single atom was calculated for Sn and Si, and for no other element.", "Only a few of the crystal's bonds and sites were distorted, so a trap elsewhere isn't ruled out.", "The values leave out spin–orbit coupling.", "The remaining notes are on the crystal's structure and ground state.", "The gap in r²SCAN is typically 20 to 30% too narrow, by our tests."], "structure": {"cell": {"a": 5.8, "c": 10.888}, "sites": [["Mg", "2a", 0, 0, 0], ["Mg", "2c", 0, 0.5, 0.25], ["Sn", "2b", 0, 0, 0.5], ["Si", "2d", 0, 0.5, 0.75], ["P", "8g", 0.2287, 0.273, 0.8661]], "relaxed_in": "r²SCAN", "starting_structure": "a calculated one from the Open Quantum Materials Database"}, "values": {"trapping_energy_eV": 0.0}, "ground_state": {"method": "r²SCAN", "program": "our DFT code", "energy_above_hull_meV_per_atom": 4, "magnetic_order": "none"}, "notes_on_the_results": {"notes": ["The supercell has 48 atoms, and its images lie 10.7 Å apart. In that cell, at one mean-value k-point, away from Γ, VASP relaxed two starting distortions with PBEsol, in which none bound the electron, and then the likeliest of them with r²SCAN. In r²SCAN, at that k-point, the undistorted cell's lowest empty orbital is 49% on P, 41% on Sn and 7% on Si, counting only what lies within spheres about the atoms, which would miss much of it if it is s-like.", "No self-trapped electron was found. From the likeliest starting structure it spread too far to count as localised in both functionals, even when the forces that it exerts on the atoms were artificially increased. So the trapping energy is given as 0. A large polaron, wider than the cell, isn't ruled out."]}, "run_times": {"this_property": ["Our DFT code, r²SCAN single point (8 atoms, 4×4×4 k-mesh): 6 s on 4 vCPUs (AMD EPYC).", "Our DFT code, r²SCAN DFPT Γ-point phonons, permittivity and Born charges with their ground state (8 atoms, 75 k-points, further k-points of its own for the field's response): 23 s on 16 vCPUs (AMD EPYC).", "pydefect, finite-size charge corrections: 2 s on 4 vCPUs (AMD EPYC)."]}}